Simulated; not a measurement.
{"formula": "ZrFeRu2C", "space_group": "P4/mmm", "property": "relaxed structure and formation energy", "method": {"name": "r²SCAN", "program": "dft", "known_error": "On magnetic metals in our tests, it missed measured formation enthalpies by 0.08 eV per atom and volumes by 2% on average. Its competing phases and elements may have used any of our builds. Put on one zero, their energies agreed within 0.13 meV per atom in nine of ten, but about one magnetic run in fifty ended in another state."}, "notes": ["A learned potential took the relaxation's first steps, and DFT finished it. No distortion of lower symmetry was looked for, except any that an order of spins or orbitals brings, so the crystal may be unstable against one.", "The hull is built from a list of measured and predicted phases of these elements, in the same method. Most of those were relaxed by a learned potential and then loosely by DFT, which in a few left the potential's cell as it was.", "In our tests the cohesive energies of 22 transition metals missed by 0.4 eV per atom on average, and a compound carries its elements' errors in proportion.", "The states at the Fermi level are averaged over about 0.1 eV.", "Our list of phases has no other structure of this formula, so none was compared.", "r²SCAN puts the magnetic metals Cr, Fe and Co too low in energy beside many of their compounds, so one that has been made can seem unstable, most of all where that element is among its competing phases. In our tests, the formation energies of CoSb, Co₂P, Zr₂Co, HfCo₂, FeGe, FeSi and Cr₃Si lay about 0.1 to 0.2 eV per atom above measured ones, but those of Pt's alloys with Cr or Fe (CrPt₃, FePt, FePt₃ and Fe₃Pt) lay about as far below.", "r²SCAN can give a metal moments that are too large, or that the real one lacks, and can choose the wrong order."], "values": {"formation_energy_eV_per_atom": -0.274, "energy_above_hull_meV_per_atom": 127, "cohesive_energy_eV_per_atom": 6.39, "band_gap_eV": 0.0, "states_at_fermi_level_per_eV_per_atom": 0.24, "unenhanced_sommerfeld_coefficient_mJ_per_K2_per_mol_of_atoms": 0.57, "density_g_per_cm3": 9.21, "volume_Å3_per_atom": 13.02, "magnetic_order": "antiferromagnetic", "kind_of_order_is_decided_in_this_method": true, "net_moment_μB_per_formula_unit": 0.0, "dimensions_of_bonding": 3, "is_polar": false, "nearest_neighbours_Å": {"Fe–C": 1.95, "Ru–C": 2.04, "Zr–Ru": 2.82}, "neighbours": {"Zr": "8 Ru at 2.82 Å and 4 Fe at 2.89 Å [cuboctahedron]", "Fe": "2 C at 1.95 Å (180° apart), 8 Ru at 2.82 Å and 4 Zr at 2.89 Å", "Ru": "2 C at 2.04 Å (180° apart), 4 Zr at 2.82 Å, 4 Fe at 2.82 Å and 4 Ru at 2.89 Å", "C": "2 Fe at 1.95 Å and 4 Ru at 2.04 Å [CFe₂Ru₄ octahedron]"}, "shortest_distances_of_other_pairs_Å": {"Zr–Zr": 3.9, "Fe–Fe": 3.9}, "lowest_mixture_of_other_formulas": [{"formula": "ZrC", "space_group": "Fm-3m", "share_of_atoms": 0.4, "formation_energy_eV_per_atom": -1.003, "structure_is_from": "the Materials Project"}, {"formula": "Ru", "share_of_atoms": 0.4}, {"formula": "Fe", "share_of_atoms": 0.2}], "energy_above_that_mixture_meV_per_atom": 127}, "structure": {"cell": {"a": 4.087, "c": 3.898}, "sites": [["Zr", "1a", 0, 0, 0], ["Fe", "1c", 0.5, 0.5, 0], ["Ru", "2e", 0, 0.5, 0.5], ["C", "1d", 0.5, 0.5, 0.5]], "relaxed_in": "r²SCAN", "before_relaxation": {"source": "a calculated one from the Alexandria database", "space_group": "P4/mmm", "cell": {"a": 4.093, "c": 3.892}, "sites": [["Zr", "1a", 0, 0, 0], ["Fe", "1c", 0.5, 0.5, 0], ["Ru", "2e", 0, 0.5, 0.5], ["C", "1d", 0.5, 0.5, 0.5]]}}, "notes_on_the_results": {"notes": ["The formation energy is relative to ω-Zr (lower in r²SCAN than its usual form), ferromagnetic bcc Fe, hcp Ru and graphite.", "Its electrons could fill whole bands, but these overlap the next by at least 1.85 eV."]}, "run_times": {"relaxation_and_ground_state": ["The learned potential PET-OMat, first guess at the structure, which DFT may not use (5 atoms): 6 s on 4 vCPUs (AMD EPYC).", "r²SCAN single point, 18 runs: from 7 s (5 atoms, 490 k-points, light settings) to 32 s (10 atoms, 648 k-points, spin-polarised) on 4 vCPUs (Intel Xeon), summing to 5.2 min.", "r²SCAN relaxation (5 atoms, 588 k-points, spin-polarised, 6 steps): 26 s on 4 vCPUs (Intel Xeon).", "r²SCAN relaxation (10 atoms, 300 k-points, spin-polarised, 5 steps): 13 s on 16 vCPUs (Intel Xeon).", "r²SCAN single point with band energies (10 atoms, 648 k-points, bands at 165 k-points, spin-polarised): 20 s on 16 vCPUs (Intel Xeon).", "Together these used 32 vCPU-minutes."]}}